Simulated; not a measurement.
{"formula": "RaAm(CO3)2F", "space_group": "R-3m", "property": "orbital make-up of the electronic states", "method": {"name": "r²SCAN, with Löwdin's projections of the states", "program": "our DFT code", "known_error": "In our tests on 61 crystals, our DFT code and VASP agreed within 0.05 eV on a centre and 1 point on a share nine times in ten, but another choice of orbitals often changes a share by 10 to 60% of itself, and typically moves a centre by 0.1 eV, or by 0.3 for an early metal's d and 0.7 for a metal's p."}, "notes": ["Our DFT code projects the states on free atoms' orbitals, made orthogonal by Löwdin's method, and our own script averages over energy, so counts and shares are approximate.", "A shell's centre is the mean energy of the middle 80% of its filled states, over all its element's atoms, and its marks are the means around their 10% and 90% points. Its count includes its share of the bonds, so a formally empty shell has one too.", "What a shell has below the lowest energy that is counted, as in the 2s bands of N, O and F, is left out, so its count can be short.", "Energies are from the valence-band top, and states are counted down to −12 eV. A shell may have gaps between its marks, so its centre is a mean and needn't be a level. Weight in a distant band can pull a mark far out, and the centre too.", "In reality the 5f states of Am are much changed by spin–orbit coupling and by correlation, which are left out, so their figures are only a rough guide.", "The shares of the highest filled and the lowest empty state are means over any states that are degenerate with them. Those within 0.3 eV can differ, since a flatter band nearby can outweigh that state.", "The rest of the states lies in shells that aren't named, such as most elements' outer s, or in no orbital, as between the atoms. Most metals' empty p shells aren't projected on, so their neighbours' counts and shares take in part of that weight.", "The empty d shell of Ra is projected on for the shares, and not for the counts.", "The d shells of Ra and Am are wide enough to take in part of the neighbours' states, so their weight in the filled states can be too high.", "The remaining notes are on the crystal's structure and ground state.", "Nearly all the compounds of Am and Ra from which the hull is built are copies of like elements' compounds, so a missing competing phase is likelier than usual.", "A partly filled 5f shell has several states in r²SCAN, and a calculation can end in one that is up to 0.1 eV per atom above the lowest, with another gap and another ranking of the magnetic orders. In our tests against measurement, r²SCAN bound trivalent americium too weakly, by about 0.8 eV for each Am atom, and tetravalent by 0.4. So it can make americium divalent where it really isn't.", "The ground state's moments on americium are the spins alone, without the orbital moments that spin–orbit coupling brings. In trivalent americium, the usual kind, the orbital moment cancels the spin, so americium may really have no moment.", "r²SCAN puts the filled 5f levels of americium too high and the empty ones too low, so the real gap may be much wider than r²SCAN's, as it was by 1.5 to 2 eV in our tests of three dioxides.", "With spin–orbit coupling a gap in r²SCAN is usually too narrow, so it needn't be nearer the real one than the gap without.", "r²SCAN can choose the wrong magnetic order, or give one to a crystal that really has none."], "caution": "The crystal's structure or ground state is in some doubt; see the notes after the results.", "structure": {"cell": {"a": 5.069, "c": 38.953}, "sites": [["Ra", "3a", 0, 0, 0], ["Ra", "3b", 0, 0, 0.5], ["Am", "6c", 0, 0, 0.2454], ["C", "6c", 0, 0, 0.1057], ["C", "6c", 0, 0, 0.3748], ["O", "18h", 0.1459, 0.8541, 0.1049], ["O", "18h", 0.1463, 0.8537, 0.3739], ["F", "6c", 0, 0, 0.1854]], "relaxed_in": "r²SCAN", "starting_structure": "a guess, made by putting other elements into another crystal's structure, with its cell estimated from like compounds, by learned potentials and a fit to DFT's volumes"}, "values": {"filled_shells": {"Am 6d": {"electrons_per_atom": 1.1, "centre_eV": -5.46, "lower_mark_eV": -9.3, "upper_mark_eV": -2.7}, "Am 5f": {"electrons_per_atom": 6.2, "centre_eV": -0.6, "lower_mark_eV": -2.1, "upper_mark_eV": -0.1}, "C 2p": {"electrons_per_atom": 1.4, "centre_eV": -7.33, "lower_mark_eV": -8.2, "upper_mark_eV": -6.6}, "O 2p": {"electrons_per_atom": 4.7, "centre_eV": -4.56, "lower_mark_eV": -8.4, "upper_mark_eV": -2.2}, "F 2p": {"electrons_per_atom": 5.7, "centre_eV": -4.02, "lower_mark_eV": -4.5, "upper_mark_eV": -3.3}}, "shares_within_0.3_eV_of_the_valence_band_top_percent": {"Am 5f": 91, "O 2p": 6, "F 2p": 1, "Am 6d": 1, "the rest": 1}, "shares_within_0.3_eV_of_the_conduction_band_bottom_percent": {"Am 5f": 91, "O 2p": 6, "Am 6d": 1, "F 2p": 1, "the rest": 1}, "shares_of_the_highest_filled_state_percent": {"Am 5f": 85, "O 2p": 11, "F 2p": 2, "Am 6d": 1, "the rest": 1}, "shares_of_the_lowest_empty_state_percent": {"Am 5f": 94, "O 2p": 3, "F 2p": 1, "C 2p": 1, "Am 6d": 1, "the rest": 1}, "other_spins_edge_below_the_valence_band_top_eV": 1.02, "other_spins_edge_above_the_conduction_band_bottom_eV": 2.57, "top_and_bottom_have_opposite_spins": false}, "ground_state": {"method": "r²SCAN", "program": "our DFT code", "energy_above_hull_meV_per_atom": 0, "magnetic_order": "ferromagnetic", "kind_of_order_is_decided_in_this_method": false}, "notes_on_the_results": {"notes": ["The remaining notes are on the crystal's structure and ground state.", "The magnetic order is undecided, since the lowest states are too close to rank with confidence.", "A distortion to a lower symmetry strains the crystal by up to 0.4% and shifts atoms by up to 0.04 Å, which is averaged out in the structure that is given."]}, "run_times": {"this_property": ["Our DFT code, r²SCAN single point with density of states, 2 runs (44 atoms, 72 k-points, 385-point k-mesh for the density of states, spin-polarised): 5.9 to 19 min each on 16 vCPUs.", "Of these, the runs added for the analysis of the shells (methods run: r²SCAN) used 95 vCPU-minutes.", "Of these, the runs added for the analysis of the band edges (methods run: r²SCAN) used 5.2 vCPU-hours.", "A calculation may also rest on runs that weren't added for it."]}}